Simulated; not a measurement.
{"series": "Loss of H from MH2(SiH3) as a radical, in the gas", "what_changes": "the central atom, M", "about": "These values are gathered from the members' own records, and the series may have further members that aren't given here. A pair of members is compared in the methods that have both. The methods disagree on it if two put it in opposite orders, each by more than any stated margin, and it's otherwise too close to tell if one is within that margin. Signs are counted likewise. A percentage is null where the mean size is within the margin. Agreement between methods doesn't show that they're right.", "quantities": [{"quantity": "the reaction's enthalpy at 298 K, in kJ/mol", "methods_and_checks": ["Single points, in Gaussian bases, on PBE0-D3(BJ) structures, with shared vibrational and spin–orbit terms. CCSD(T) is in a triple-zeta basis, with MP2's correction to quadruple zeta. A member may never have been made. The check that follows covers only the members that are marked as within it. On 36 measured main-group bond enthalpies (nearly all to H, halogens or alkyls, and none of them to Ga or In), ωB97M-V is off by a mean of 10 kJ/mol (3.1%), and passes the marks that were set beforehand."], "members": [{"member": "BH2(SiH3)", "ωB97M-V": 425.7, "PBE0-D3(BJ)": 406.7, "r²SCAN-D4": 403.8, "ωB97M(2)": 424.6, "CCSD(T)": 421.4}, {"member": "AlH2(SiH3)", "ωB97M-V": 349.4, "PBE0-D3(BJ)": 324.6, "r²SCAN-D4": 328.7, "ωB97M(2)": 347.4, "CCSD(T)": 345.9}, {"member": "GaH2(SiH3)", "ωB97M-V": 327.2, "PBE0-D3(BJ)": 313.6, "r²SCAN-D4": 317.7, "ωB97M(2)": 330.1, "CCSD(T)": 331.0}, {"member": "InH2(SiH3)", "ωB97M-V": 297.0, "PBE0-D3(BJ)": 280.9, "r²SCAN-D4": 282.6, "ωB97M(2)": 295.2, "CCSD(T)": 294.0}], "agreement": {"margin": 4.0, "all methods": {"on_each_member's_sign": {"agree": 4, "disagree": 0}, "on_each_pair's_order": {"agree": 6, "disagree": 0}}, "PBE0-D3(BJ) against ωB97M-V": {"on_each_member's_sign": {"agree": 4, "disagree": 0}, "on_each_pair's_order": {"agree": 6, "disagree": 0}, "mean_difference": -18.4, "mean_absolute_difference_as_percent_of_the_mean_size": 5.3, "mean_absolute_difference_in_changes_between_members_as_percent_of_their_mean_size": 8.9}, "r²SCAN-D4 against ωB97M-V": {"on_each_member's_sign": {"agree": 4, "disagree": 0}, "on_each_pair's_order": {"agree": 6, "disagree": 0}, "mean_difference": -16.6, "mean_absolute_difference_as_percent_of_the_mean_size": 4.8, "mean_absolute_difference_in_changes_between_members_as_percent_of_their_mean_size": 10.7}, "ωB97M(2) against ωB97M-V": {"on_each_member's_sign": {"agree": 4, "disagree": 0}, "on_each_pair's_order": {"agree": 6, "disagree": 0}, "mean_difference": -0.5, "mean_absolute_difference_as_percent_of_the_mean_size": 0.6, "mean_absolute_difference_in_changes_between_members_as_percent_of_their_mean_size": 3.8}, "CCSD(T) against ωB97M-V": {"on_each_member's_sign": {"agree": 4, "disagree": 0}, "on_each_pair's_order": {"agree": 6, "disagree": 0}, "mean_difference": -1.75, "mean_absolute_difference_as_percent_of_the_mean_size": 1.0, "mean_absolute_difference_in_changes_between_members_as_percent_of_their_mean_size": 6.1}}}, {"quantity": "the length of the bond that breaks, in Å", "methods_and_checks": ["Relaxed in PBE0-D3(BJ), in the DFT code. On 33 measured gas-phase bond lengths, PBE0-D3(BJ) is off by a mean of 0.009 Å (0.5%), and passes the marks that were set beforehand."], "members": [{"member": "BH2(SiH3)", "PBE0-D3(BJ)": 1.195}, {"member": "AlH2(SiH3)", "PBE0-D3(BJ)": 1.588}, {"member": "GaH2(SiH3)", "PBE0-D3(BJ)": 1.558}, {"member": "InH2(SiH3)", "PBE0-D3(BJ)": 1.731}]}]}